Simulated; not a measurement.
{"formula": "Ba2Cu2SeSF2", "space_group": "P4mm", "property": "lattice thermal conductivity", "of": {"temperature_K": 600}, "method": {"name": "the phonons' Boltzmann equation with three-phonon, four-phonon and isotope scattering, and wave-like tunnelling between branches, on forces from r²SCAN", "program": "The DFT code, phono3py 4.13 and FourPhonon 1.3, with our own scripts for the force constants", "known_error": "In our tests near 300 K, some in PBEsol, crystals that were too anharmonic for this method or had imaginary modes came out at 0.3 to 4 times the measured value."}, "notes": ["Se and S are ordered here on sites with like surroundings, over which a real sample may mix them at random. The conductivity is the ordered model's. Scattering by disorder is left out, so the disordered alloy's may be several times lower, above all where it mixes unlike masses.", "Wavevectors q are in the reciprocal axes of the conventional cell.", "The remaining notes are on the crystal's structure and ground state.", "r²SCAN puts Cu's and Ag's filled d levels too high, so such a compound's gap is typically 0.6 to 1.1 eV too narrow, and can close."], "caution": "Some of these results are doubtful; see the notes after them.", "structure": {"cell": {"a": 4.154, "c": 9.145}, "sites": [["Ba", "1a", 0, 0, 0], ["Ba", "1b", 0.5, 0.5, 0.3496], ["Cu", "2c", 0.5, 0, 0.6883], ["Se", "1a", 0, 0, 0.5295], ["S", "1b", 0.5, 0.5, 0.8239], ["F", "2c", 0.5, 0, 0.1744]], "relaxed_in": "r²SCAN", "starting_structure": "a calculated one from the Open Quantum Materials Database"}, "values": {"conductivity_W_per_m_K": null}, "ground_state": {"method": "r²SCAN", "program": "dft", "energy_above_hull_meV_per_atom": 3, "magnetic_order": "none"}, "notes_on_the_results": {"notes": ["The conductivity isn't settled, since in displacements as large as thermal motion's at 600 K the cubic forces are 35.4% of the harmonic ones, and we trust force constants of the lattice at rest only up to 30%. The fitted force constants give no imaginary phonon.", "Its phonons' widths are on average 45.5% of their frequencies, counting none as over 100%, where we trust this perturbation theory only up to 8%. Without four-phonon scattering, whose calculated rates are unsure once they are so high, the mean width would be 22.7%. The solution itself came to 0.36 W/(m K), as a mean over directions. That and the figures below may be far off, and count as no values. In our tests, crystals that were too anharmonic mostly came out at 0.4 to 0.9 times their measured conductivities, but CuI at 4 times. The force constants were fitted to the forces in 140 randomly displaced supercells, with Born charges found by perturbation theory with r²SCAN.", "By direction, the solution came to 0.42 W/(m K) in the plane of a and b, and 0.26 along c.", "The heat capacity is 2.07 MJ/(m³ K). In displacements as large as classical thermal motion's, the cubic forces are 35% of the harmonic ones. The strongest bonds set that figure, which says little of a loosely held atom. Over all the modes, most of which carry little heat, the phonons' widths are on average 45.5% of their frequencies, and would be 22.7% without four-phonon scattering. Four-phonon collisions make 43% of the scattering of those that carry the heat.", "Half of the heat is carried by phonons below 132 cm⁻¹, and nine tenths below 295, in a spectrum that reaches 364. Half is carried by free paths of over 0.48 nm, in modes that hold 5.7% of the heat capacity. Half is carried by phonons that are faster than 1.6 km/s, and half by those that live longer than 0.30 ps. These medians follow whichever modes still carry the heat, so more scattering can raise them.", "By frequency, in steps of 50 cm⁻¹ from zero, the shares of the heat are 15, 23, 14, 4, 20, 16 and 9%. By branch, counted from the lowest at each wavevector, the first 6 carry 7, 6, 2, 2, 3 and 3%, and the other 18 together 77%.", "These are the 8 modes with the largest shares of the heat on this mesh of 1,183 wavevectors, each with its number of equivalent wavevectors, its frequency, speed and lifetime, and their joint share: branch 1 at q = (1/13, 0, 0), ×4, 11 cm⁻¹, 1.8 km/s, 6.0 ps, 2.5%; branch 24 at q = (1/13, 0, 1/7), ×8, 320 cm⁻¹, 8.6 km/s, 0.21 ps, 2.1%; branch 2 at q = (1/13, 0, 1/7), ×8, 16 cm⁻¹, 1.9 km/s, 1.9 ps, 1.4%; branch 2 at q = (1/13, 0, 0), ×4, 14 cm⁻¹, 2.5 km/s, 1.4 ps, 1.1%; branch 24 at q = (1/13, 1/13, 2/7), ×8, 326 cm⁻¹, 5.7 km/s, 0.23 ps, 1.0%; branch 24 at q = (1/13, 0, 2/7), ×8, 340 cm⁻¹, 5.9 km/s, 0.19 ps, 0.9%; branch 21 at q = (4/13, 3/13, 2/7), ×16, 232 cm⁻¹, 2.3 km/s, 0.62 ps, 0.9%; branch 24 at q = (1/13, 1/13, 3/7), ×8, 333 cm⁻¹, 5.0 km/s, 0.27 ps, 0.9%. The modes nearest Γ also stand for the longer waves that the mesh misses, so their shares, and those of the lowest frequencies, depend on the mesh. The four-phonon rates are sampled at random, so the lifetime and share of a mode that is scattered mostly that way can be far off.", "It would be 86% higher without four-phonon scattering, the same with one isotope of each element, and the same by relaxation times, which treat every collision as resisting the flow. Tunnelling between modes gives 62% of it, or 0.23 W/(m K), which is left out of the shares of the heat above. In grains of 100 nm, whose walls scatter every phonon, it is 0.36 W/(m K), or 100% as much. That includes 0.23 W/(m K) of tunnelling, which was calculated again with the walls' scattering added to the modes' widths. Of the heat in those grains, tunnelling aside, half is carried below 133 cm⁻¹ and nine tenths below 295, and the lowest three branches carry 15%. With tunnelling, the conductivity within such a grain is 0.41 W/(m K) along a, 0.41 along b and 0.26 along c. Tunnelling isn't calculated again for the mean values without four-phonon scattering and with one isotope of each element, but is held at 0.23 W/(m K).", "By the fitted force constants, the lowest optical mode at Γ is 30 cm⁻¹, moving the atoms mostly perpendicular to c, with 80% of its kinetic energy on Cu; and the lowest mode of the waves that double the cell, at Z, is 24 cm⁻¹, moving the atoms mostly perpendicular to c, with 61% of its kinetic energy on Cu, 19% on Ba and 10% on Se. Under 40 cm⁻¹ the fit can be off by tens of cm⁻¹, and can hide a weak instability. A mode can be low because its atoms are heavy, so these shares needn't show which atom is held most loosely.", "At 600 K its phonons are strongly damped. Heat then also shifts their frequencies, which is left out, and can change the value by a third or more.", "A separate calculation of its harmonic spectrum, by frozen waves, found no imaginary mode at its own wavevectors."]}, "run_times": {"this_property": ["Drawing of randomly displaced supercells: 1 s on 4 vCPUs (AMD EPYC).", "r²SCAN single point, 130 runs: from 15 s (24 atoms, 12 k-points) to 33 s (40 atoms, 2×2×2 k-mesh) on 4 vCPUs (AMD EPYC), summing to 53 min.", "r²SCAN single point, 14 runs: from 11 s (40 atoms, 12 k-points) to 25 s (40 atoms, 3×3×3 k-mesh) on 16 vCPUs, summing to 3.5 min.", "r²SCAN DFPT permittivity and Born charges with their ground state (8 atoms, 100 k-points, further k-points of its own for the field's response): 50 s on 4 vCPUs (AMD EPYC).", "phono3py and FourPhonon, phonon Boltzmann transport with three-phonon scattering and randomly sampled four-phonon processes, after a fit of force constants to given forces (8 atoms, 1,183 three-phonon q-points): 2.4 min on 16 vCPUs (AMD EPYC).", "Together these used 5.1 vCPU-hours."]}}